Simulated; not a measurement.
{"formula": "LaMn2CmO6", "space_group": "Pmc2_1", "property": "Bader charges", "method": {"name": "r²SCAN+U (U = 1.7 eV on Mn), with Bader's analysis of the density", "program": "our DFT code", "known_error": "In our tests on over 100 crystals, our DFT code's and VASP's mean charges of an element differed by 0.01 e in the median, and by about 0.3 e at most, in perchlorates, where our DFT code's match a calculation with all the electrons."}, "notes": ["A Bader charge is not an oxidation state: in a salt it's usually smaller, and in an alloy it also counts how the atoms share the space.", "Our own script averages the atoms' charges, and gives any maximum of the density on a bond between two like atoms of a non-metal or metalloid to those atoms.", "The values leave out spin–orbit coupling.", "The remaining notes are on the crystal's structure and ground state.", "Nearly all the compounds of Cm from which the hull is built are copies of like elements' compounds, so a missing competing phase is likelier than usual.", "In our tests on oxides, the gap in r²SCAN with a U missed measured ones by 0.5 eV on average, and was about as often too wide as too narrow.", "r²SCAN+U can choose the wrong magnetic order, or give one to a crystal that really has none."], "structure": {"cell": {"a": 7.634, "b": 5.47, "c": 5.829}, "sites": [["La", "2a", 0, 0.2387, 0], ["Mn", "4c", 0.2535, 0.2483, 0.4401], ["Cm", "2b", 0.5, 0.2641, 0.8698], ["O", "2a", 0, 0.329, 0.4247], ["O", "2b", 0.5, 0.1534, 0.4674], ["O", "4c", 0.2105, 0.0343, 0.755], ["O", "4c", 0.2992, 0.4676, 0.1262]], "relaxed_in": "r²SCAN+U (U = 1.7 eV on Mn)", "starting_structure": "a guess, made by putting other elements into another crystal's structure, with its cell estimated from like compounds, by learned potentials and a fit to DFT's volumes"}, "values": {"mean_charges_e": {"La": 2.15, "Mn": 1.8, "Cm": 2.13, "O": -1.31}, "mean_basin_volumes_Å3": {"La": 17.4, "Mn": 7.7, "Cm": 16.4, "O": 12.1}}, "ground_state": {"method": "r²SCAN+U", "program": "our DFT code", "energy_above_hull_meV_per_atom": 5, "magnetic_order": "ferrimagnetic"}, "run_times": {"this_property": ["Our DFT code, r²SCAN+U single point with Bader charges (20 atoms, 392 k-points, spin-polarised): 1.7 min on 16 vCPUs (AMD EPYC)."]}}